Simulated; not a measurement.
{"fragment": "Cu(CF3C(O)CC(CF3)O)", "formula": "CuC5O2F6", "face": "η₂-CuAl(001)", "about": "Part of a network of reactions for the thermal atomic layer deposition of CuAl on itself. The slab was cut from the crystal at rev-vdW-DF2's lattice (a = 12.064, b = 4.085, c = 6.914 Å), and is 11.3 Å thick, with its lowest 70% of atoms held and Al and Cu outermost. That cell is monoclinic, with β = 124.9°. In rev-vdW-DF2 it had the lowest surface energy of 43 endings of 6 low-index faces that aren't polar, each in its smallest cell, at chemical potentials midway between those of the film's equilibria with its two neighbouring solids. In rev-vdW-DF2's tests of this slab with Cl, CO and an adatom, a finer k-mesh than the energies' moved an energy of adsorption by up to 0.02 eV (1.6%), a wider cell (where the site was the same) by 0.01 eV (1.1%), and more held layers by 0.05 eV (3.6%), where the percentages are of those energies' mean size. The film is taken to be this form of the crystal, though it may grow in another, or be amorphous.", "method": "Plane-wave PAW DFT. rev-vdW-DF2 made the structures and vibrations, from starts that learned potentials proposed, and r²SCAN+rVV10, optB88-vdW and RPBE are single points on those structures. optB88-vdW is close kin to rev-vdW-DF2, so their agreement shows little, and RPBE has no dispersion, so it binds large fragments too weakly. A star marks what is adsorbed. Each fragment is alone in its cell on a clean face, where a film that grows is crowded and rough. Energies are electronic, with no zero-point energy unless they say so. The slab is Al72Cu66, with its lowest 96 atoms held, in a cell of 1.48 nm² by 30 Å, with a dipole correction. Its k-mesh is 2×2 shifted for structures and 3×3 shifted for energies, which are extrapolated from a Gaussian smearing of 0.2 eV. Each energy had a search for lower electronic states. rev-vdW-DF2's also tested for a magnet, and the other methods have spin only where it found one. Free molecules and solids were relaxed in rev-vdW-DF2 too, in cells and meshes of their own, and each method has one cutoff for them and the slab. Atoms count as bonded within 1.22 times the sum of their covalent radii plus 0.1 Å, and hollows of different stacking aren't told apart. Wavenumbers are with the slab held still, so by the reduced mass the stretch of a bond to one of its atoms is too low, by up to about half where that atom is much the lighter.", "search": "The learned potential PET-MAD relaxed 112 starts, which were made by docking it at random sites. It then tried 96 changes to the lowest. Another learned potential relaxed 144 more starts. DFT relaxed 5 of the proposed structures. Its state came from none of those searches' starts, but from a second search or a saddle's descent.", "known_errors": ["Against 9 binding energies of H, O and small molecules on Ru, Rh and Ir, derived from measurements, the mean absolute error was 0.33 eV (29% of the mean size) in rev-vdW-DF2, 0.49 (43%) in r²SCAN+rVV10, 0.33 (29%) in optB88-vdW and 0.29 (25%) in RPBE. In rev-vdW-DF2, all of them were too strong. RPBE's error is mostly that of NH₃ and two alkanes, which it binds too weakly or not at all. In rev-vdW-DF2, 7 differences between them of over 0.2 eV (0.61 on average) were 25% off, and 100% had the right sign. So rev-vdW-DF2 missed our pass mark (0.2 eV and 25%, with differences under 50% off and 85% right in sign). Trends between faces are barely tested. No measured case had a halogen, a precursor or a large ligand, or was on Mo or a compound.", "In all 26 whole reactions that were checked against tabulated enthalpies (of metal halides, carbonyls and RuO₄), all four methods put the way from the gaseous precursor to the film too far uphill, by a mean 1.6 to 1.9 eV a molecule (47% to 57% of the mean size). Their spread doesn't show this error, and how it's shared among the steps is unknown.", "A random 75 early fragments were searched again, about three times as hard and from another seed. In rev-vdW-DF2 that found a state over 0.1 eV lower (3% of a mean formation energy) in 6 of them, by at most 0.8 eV. The larger ones among them had had about 50 to 65 starts on PET-MAD, where later ones have 112."], "first_starts_that_became_something_else_on_PET-MAD": {"Cu(CF2C(O)CC(CF3)O)* + F*": 31, "Cu(CF2C(O)CC(CF2)O)* + 2 F*": 4, "Cu* + CF2C(O)CC(CF3)O* + F*": 1}, "formation_energy_eV": {"reaction": "Cu(solid) + 2 H2O(g) + 5 CH4(g) + 6 HF(g) → Cu(CF3C(O)CC(CF3)O)* + 15 H2(g)", "rev-vdW-DF2": 8.35, "r²SCAN+rVV10": 9.22, "optB88-vdW": 7.79, "RPBE": 11.09, "range": "3.30 eV, 36% of their mean size (1.43 eV without RPBE)", "signs": "agree"}, "in_rev-vdW-DF2": {"bonded": "Cu to 3 Al and 2 Cu; O to 1 Al (×2); C to 1 Al", "bonds_to_the_slab_Å": {"Cu1–Al(s)": [2.41, 2.55, 2.67], "Cu1–Cu(s)": [2.53, 2.61], "O2–Al(s)": [1.89], "C4–Al(s)": [2.11], "O6–Al(s)": [1.84]}, "own_bonds_Å": {"O2–C3": 1.29, "C3–C4": 1.42, "C4–C5": 1.35, "Cu1–O6": 2.17, "C5–O6": 1.34, "C5–C7": 1.52, "C7–F8": 1.36, "C7–F9": 1.35, "C7–F10": 1.35, "C3–C11": 1.53, "C11–F12": 1.36, "C11–F13": 1.34, "C11–F14": 1.35}, "bader_charge_e": -2.36, "bader_charges_e": {"Cu1": -0.37, "O2": -1.28, "C3": 0.77, "C4": -0.51, "C5": 0.62, "O6": -1.34, "C7": 1.74, "F8": -0.63, "F9": -0.62, "F10": -0.63, "C11": 1.76, "F12": -0.64, "F13": -0.63, "F14": -0.61}, "work_function_eV": {"clean": 4.1, "with_it": 4.7}, "d_band_centre_of_the_bonded_atoms_when_clean_eV": -3.58, "largest_move_of_a_slab_atom_Å": 0.43, "poses_and_their_eV_above_it_on_the_structures_mesh": [["Cu to 3 Al and 2 Cu; O to 1 Al (×2); C to 1 Al", 0.0], ["Cu to 3 Al and 2 Cu; O to 1 Al (×2); C to 1 Al", 0.14], ["Cu to 3 Al and 2 Cu; O to 1 Al; C to 1 Al", 0.25], ["Cu to 2 Al and 2 Cu; O to 1 Al; C to 1 Al", 0.4]], "structure_Å": "Cu1 0.00 0.00 1.25; O2 -2.28 6.06 1.87; C3 -2.72 4.99 2.42; C4 -2.32 3.71 1.97; C5 -1.27 2.98 2.42; O6 -0.65 2.01 1.74; C7 -0.54 3.28 3.72; F8 0.74 3.67 3.47; F9 -0.47 2.17 4.50; F10 -1.12 4.26 4.44; C11 -3.83 5.22 3.46; F12 -4.88 5.89 2.91; F13 -4.29 4.06 3.95; F14 -3.37 5.97 4.48; Cu(s) 0.05 0.19 -1.27; Al(s) -2.14 -0.61 0.02; Cu(s) 2.11 0.85 -0.03; Al(s) 1.39 -1.60 0.11; Al(s) 0.06 2.39 0.08; Al(s) -1.31 6.17 0.25; Al(s) -3.34 3.29 0.18"}, "run_times": ["a search for a fragment's poses with the learned potential PET-MAD (152 atoms): 1,819 s on 16 vCPUs (AMD EPYC).", "relaxations with a learned potential, and not DFT (152 atoms): 16 s on one shared H100.", "rev-vdW-DF2 relaxation of a slab, 6 runs (138 to 152 atoms): 83 to 636 s each on 16 vCPUs (AMD EPYC, Intel Xeon).", "rev-vdW-DF2 single point on a slab, with a search for lower electronic states, 3 runs (138 to 152 atoms): 58 to 2,557 s each on 16 vCPUs (AMD EPYC, Intel Xeon).", "r²SCAN+rVV10 single point on a slab, with a search for lower electronic states, 2 runs (138 to 152 atoms): 311 to 431 s each on 16 vCPUs (AMD EPYC).", "optB88-vdW single point on a slab, with a search for lower electronic states, 2 runs (138 to 152 atoms): 231 to 238 s each on 16 vCPUs (Intel Xeon).", "RPBE single point on a slab, with a search for lower electronic states, 2 runs (138 to 152 atoms): 89 to 166 s each on 16 vCPUs (AMD EPYC, Intel Xeon).", "rev-vdW-DF2 force constants of an adsorbate by finite differences in the DFT code, 3 runs (152 atoms): 801 to 1,384 s each on 16 vCPUs (AMD EPYC)."]}